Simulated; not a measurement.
{"formula": "AgCuF4", "space_group": "C2/c", "property": "magnetic ordering temperature, exchange couplings and magnons", "method": {"name": "r²SCAN+U (U = 3 eV on Cu) fit to collinear orders' energies, with a classical Monte Carlo", "program": "The DFT code and UppASD 6.0.2", "known_error": "Our tests had too few crystals with such spins to give its error."}, "notes": ["These values belong to the calculated collinear order, which may well not be the real one, and another order would have others.", "The couplings are from the energies of collinear orders, with the relaxed crystal held. 26 runs were made, in cells of up to 24 atoms. The k-meshes have 60 to 128 points.", "The Curie–Weiss temperature is much rougher than an ordering temperature, and can have the wrong sign where couplings compete.", "With the same couplings, quantum spins S would have mean-field and Curie–Weiss temperatures (S + 1)/S times as large as these classical ones.", "With a U the couplings and magnons may still be too strong. Classical spins order too low, which can hide that in the temperature.", "The remaining notes are on the crystal's structure and ground state.", "r²SCAN+U can choose the wrong magnetic order, or give one to a crystal that really has none.", "Where Cu is beyond divalent, the gap and the moments can be false: r²SCAN with a U gave both to LaCuO₃, whose films are paramagnetic metals (Wang et al., arXiv:2504.07369, 2025)."], "caution": "Some of these results are doubtful; see the notes after them.", "structure": {"cell": {"a": 7.22, "b": 10.409, "c": 5.261, "beta": 132.47}, "sites": [["Ag", "4e", 0, 0.1307, 0.25], ["Cu", "4e", 0, 0.6148, 0.25], ["F", "8f", 0.1473, 0.2623, 0.6629], ["F", "8f", 0.2314, 0.4931, 0.3178]], "relaxed_in": "r²SCAN+U (U = 3 eV on Cu)", "starting_structure": "a calculated one from the Alexandria database"}, "values": {"curie_temperature_K": null}, "ground_state": {"method": "r²SCAN+U", "program": "dft", "energy_above_hull_meV_per_atom": 66, "magnetic_order": "ferrimagnetic"}, "notes_on_the_results": {"notes": ["Without a U, this fit gave KCuF₃ five times its measured temperature, so with spins on Cu none of the figures below is given as a value.", "They are fitted to E = −Σ J e·e over pairs of unit vectors, so a positive J favours parallel spins. There are 16 couplings, out to 6.3 Å, which take in those of longer bonds. Of the couplings, 9 are too small to tell from none, and taken as none. The fit misses the energies by 0.31 meV per spin, where those energies span 61 meV per spin. The spins are Ag 1.0 and Cu 1.0 μB, by the orders' net moments. Divalent silver is like divalent copper, for which KCuF₃ came out over four times too warm, and it has hardly been tested here.", "The chief couplings in meV, each with the first atom's number of such neighbours and how their spins lie: Ag–Cu +0.33 (2 at 3.61 Å, opposed), −12.0 (2 at 3.70 Å, opposed), −17.8 (2 at 3.73 Å, opposed), +0.31 (2 at 3.88 Å, opposed); Ag–Ag +1.1 (2 at 3.65 Å, parallel), −0.9 (2 at 5.26 Å, parallel), −0.7 (2 at 5.34 Å, parallel).", "All of one atom's couplings add up to: Ag +57.5, Cu +58.4 meV. In such a sum each counts as positive where it favours this order. In the model, parallel spins lie 58 meV per spin above this order, with the structure held.", "Cooled in UppASD, the model ends in another collinear order, 0.18 meV per spin below this order. That gain is 0.6% of the cooled state's energy. In that state the Ag–Cu pairs at 3.61 Å that are opposed in this order have a mean cosine of +1.00, and the Ag–Ag pairs at 3.65 Å that are parallel in this order have a mean cosine of −1.00. The gain is under twice what the fit misses its own energies by, so it doesn't show which state is really lower.", "In a classical Monte Carlo (UppASD) the cooled state orders at 139 K, against 226 K in mean field. That state isn't the collinear order that was calculated, but is nearly level with it and has no net moment either. The Curie–Weiss temperature is −228 K for these classical spins.", "The remaining notes are on the crystal's structure and ground state.", "The crystal has moments on Ag, which has no U, and in our tests on such compounds the gap in r²SCAN+U was typically a third of HSE06's."]}, "run_times": {"this_property": ["r²SCAN+U single point, 6 runs (12 atoms, 128 k-points, spin-polarised): 28 to 43 s each on 4 vCPUs (Intel Xeon), summing to 3.7 min.", "r²SCAN+U single point, 20 runs (24 atoms, spin-polarised): from 7 s (64 k-points) to 96 s (80 k-points) on 16 vCPUs, summing to 9.2 min.", "UppASD, classical Heisenberg Monte Carlo temperature scan with the model's ground state (4 spins and 22 couplings per cell, supercells of some thousands of spins): 19 s on 16 vCPUs (Intel Xeon).", "Together these used 2.8 vCPU-hours."]}}